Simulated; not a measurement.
{"title": "Selective deposition: a molecule's loss from a full layer of SiMe₃(OMe) [methoxytrimethylsilane] on amorphous HfO₂ with 6.7 OH per nm², by heat", "notation": "A star marks what is bound to the surface. Where an atom or a bond is called the face's, it may be the layer's.", "scope": "Only a few sorts of loss were searched, and “the by-product” is whatever leaves the layer. The molecule's going back as it came isn't among them. A step that takes a proton of the face's was tried only for a molecule with one nearby. No other isomer of what leaves was searched.", "series": [{"series": "Selective deposition: a molecule's loss from a layer of SiMe₃(OMe) [methoxytrimethylsilane] on each surface, by heat", "what_changes": "the surface"}, {"series": "Selective deposition: a molecule's loss from a layer of each inhibitor on amorphous HfO₂ with 6.7 OH per nm², by heat", "what_changes": "the inhibitor"}], "method": {"slab": "The slab was cut from a glass that the learned potential PET-MAD-S 1.6 quenched from the melt, and that r²SCAN+rVV10 relaxed to zero stress. Its lower part is held, and carries three split water molecules. That potential placed the water, and annealed the slab, and r²SCAN+rVV10 then chose among several forms. It carries a layer of SiC₃H₉ from SiMe₃(OMe), held by Si–O bonds, in place of some of the face's H (SiMe₃(OMe) + H* → SiC₃H₉* + CH₄O), with 3 in the cell, or 2.5 per nm². Learned potentials proposed that packing, and it's full by our own criterion. For each sort of loss up to three molecules were tried, from the half that the potential finds better held (or the nearest pairs, for a disulfide), and the easiest is given. A weaker one may go sooner, and the last ones later. For this record DFT relaxed all but the 49 held atoms of the slab's 141 (Hf₂₈Si₃C₉H₃₈O₆₃), in a periodic cell of 11.05 by 10.82 Å at 92° (1.19 nm²) that is 32.5 Å high.", "dft": "Plane-wave PAW DFT, with a cutoff of 540 eV (around which the plane waves fade out), the Γ point alone, Gaussian smearing of 0.01 eV and a dipole correction. Each gas is one molecule in a box, at the same cutoff. Structures were converged on r²SCAN+rVV10's own forces, to 0.03 eV/Å unless a doubt says otherwise, by our optimiser, in which a learned potential only chooses the next point. Each energy is then a single point with a search for lower electronic states, magnetic ones included. The values in HSE06-D3(BJ), optB88-vdW, rev-vdW-DF2 and ωB97M-V are such single points on r²SCAN+rVV10's structures, and not those methods' own minima or saddles.", "search_for_reactions": "The sorts of reaction were chosen by rule, from the molecule's groups and the face's sites. Each was searched with the potential PET-MAD (PET-MAD-S 1.6, learned from r²SCAN without spin), with D3(BJ) added, from many conformers at a few sites of each kind, by climbing from half-made bonds and by driving them. DFT followed the likeliest paths of the likeliest sorts, going by their tops and by how firmly their products are held. A product is its own path's, and a lower one may lie at another site. A saddle has a negative curvature in DFT, and was followed down on both sides. No barrier was searched for between the layer and a path's own start. A lower path, or another reaction altogether, may exist.", "warnings": "The optimiser's points go through the program's interface for dynamics, which can warn of a trajectory's energy whenever the search jumps to an unrelated structure. A real change of electronic state at a given structure shows against its single point, and is then listed as a doubt.", "states": "All of these are r²SCAN+rVV10's, unless a key names another method. An atom's number is its place in the cell, and a bonded neighbour is any atom within about 1.3 times the sum of the covalent radii, which at a saddle can be a mere contact. Energies count from the surface before the step, with any arriving gas far away. An imaginary wavenumber is from DFT's curvature along a direction that the optimiser's model gave, so its size is a lower limit. A slab's gap and edges are those of the whole thin slab at its k-points, surface states and underside included, so they aren't the material's own. Where a molecule has no bound empty level, its LUMO is a state of its box. The dipole is the whole cell's, and is positive where its positive end is on top. Lists of vibrations hold the other atoms still, and so can give a smaller imaginary one. Positions are those of the molecule and the atoms that hold it, with the vacuum along +z."}, "known_errors": ["This method's transition states missed our check against measurements: r²SCAN+rVV10 put 18 of 19, mostly of small molecules on silicon and metals, lower against the gas than experiments do, and was off by 0.38 eV on average (76% of their mean size, or 3.7 decades in a rate at 250 °C), and rev-vdW-DF2 by 0.30 eV (59%). A second check judged r²SCAN+rVV10's mean errors by pass marks that we fixed beforehand. Its measurements are mostly of small molecules, and its desorptions mostly of weakly bound ones, near 200 K. The 55 free-energy barriers to desorption from metals were 22% off, mostly too high, which passes, but is no better than guessing one value for all (rev-vdW-DF2 was 30% off, mostly too low, and misses). Without Au and Ag r²SCAN+rVV10's error is 32%, which would miss. The 31 on bare oxides and graphite were 18% off, which passes (rev-vdW-DF2 was 29% off, and misses). The 20 prefactors of desorption were 1.5 decades off, mostly too high, which only just passes, but is no better than guessing one value for all. The 16 free-energy barriers to a first reaction on metals were 26% off, mostly too low, which misses (rev-vdW-DF2 was 26% off, mostly too low, and misses). The 14 free-energy barriers to a layer's decomposition on metals were 51% off, mostly too high, which misses, and is no better than guessing one value for all (rev-vdW-DF2 was 50% off, and misses). The worst was four times too high, in a perfect layer that left its fragments no free site, and 3 more layers gave no value. The 10 chances that a precursor reacts at a collision were 4.2 decades off, too high in 8, which misses, and is no better than guessing one value for all (rev-vdW-DF2 was 4.0 decades off, too high in 8, and misses). About half of those references are our estimates from the dose that saturates a face, whereas the calculation is for its best site. The 12 chances that H₂ or CH₄ reacts at a collision with a metal were 1.6 decades off, too high in 12, which passes (rev-vdW-DF2 was 1.0 decades off, too high in 10, and passes). The 43 full layers' densities were 27% off, which misses. On metals the outcome was right for 42 of 43 molecules that react on heating, and 18 of 27 that leave whole, which misses. Another 5 of its slowest cases hadn't ended. No rate was checked for a precursor of Mo, Ru or Hf, on a native oxide, or for any precursor on a layer.", "Outside the rates, energies are electronic ones, extrapolated to no smearing, with no zero-point, thermal or entropy terms and no spin–orbit coupling. They hold for this slab and coverage, and the slab's size wasn't varied for this case.", "The layer is one small, perfect patch, and its neighbours' rearranging adds noise to every energy. A molecule beside a gap, a step or an earlier loss may go much sooner. One that has made further bonds to the face or to its neighbours, which this layer leaves out, may go much later.", "These are calculated steps on ideal slabs, and no forecast of whether or where a film grows, even where the methods agree. A rule that we built on such steps called 22 of 50 published cases of selective deposition rightly (44%), where always saying “no selectivity” gets 25."], "doubts": ["This is one patch of 1.2 nm² of one glass, whose sites differ from each other and from other patches'."], "reactions": [{"sort": "leaving with a proton of the face's", "equation": "C₃H₉OSi* + H* → C₃H₁₀OSi", "reacting_bonds": {"where_the_path's_search_began": "with the proton of an OH bonded to two Hf, for the first molecule that was tried", "bonds_to_form": ["H98–O102"], "bonds_to_break": ["O72–H98"], "bonds_free_to_break_or_stay": ["O102–Hf55"]}, "outcome": "One saddle was found on the path.", "values": [{"quantity": "energy of the highest saddle, from the surface before it", "eV": {"r²SCAN+rVV10": 0.8, "HSE06-D3(BJ)": 0.79, "optB88-vdW": 0.74, "rev-vdW-DF2": 0.73, "ωB97M-V": 0.88}, "agreement": "The slab's 5 methods with dispersion agree on the sign, and span 0.15 eV, or 19% of r²SCAN+rVV10's value."}, {"quantity": "reaction energy with all the products on the surface, from the surface before it", "eV": {"r²SCAN+rVV10": 0.79, "HSE06-D3(BJ)": 0.78, "optB88-vdW": 0.72, "rev-vdW-DF2": 0.72, "ωB97M-V": 0.82}, "agreement": "The slab's 5 methods with dispersion agree on the sign, and span 0.10 eV, or 13% of r²SCAN+rVV10's value."}, {"quantity": "reaction energy with the by-product in the gas, from the surface before it", "eV": {"r²SCAN+rVV10": 2.28, "HSE06-D3(BJ)": 2.31, "optB88-vdW": 2.25, "rev-vdW-DF2": 2.01, "ωB97M-V": 2.36}, "agreement": "The slab's 5 methods with dispersion agree on the sign, and span 0.35 eV, or 15% of r²SCAN+rVV10's value."}, {"quantity": "desorption energy of the by-product, which includes the surface's relaxation afterwards, with no barrier searched for", "eV": {"r²SCAN+rVV10": 1.49, "HSE06-D3(BJ)": 1.53, "optB88-vdW": 1.53, "rev-vdW-DF2": 1.3, "ωB97M-V": 1.54}, "agreement": "The slab's 5 methods with dispersion agree on the sign, and span 0.24 eV, or 16% of r²SCAN+rVV10's value."}], "states": [{"state": "the path's start", "is": "a minimum", "energy_eV": 0.24, "lengths_Å": {"H98–O102": 2.63, "O72–H98": 0.96, "O102–Hf55": 1.96}}, {"state": "the saddle", "is": "a saddle", "energy_eV": 0.8, "lengths_Å": {"H98–O102": 1.11, "O72–H98": 1.35, "O102–Hf55": 2.19}, "angles_deg": {"O72–H98–O102": 144, "Hf55–O102–H98": 76}, "imaginary_wavenumber_per_cm": 368, "bonded_neighbours_Å": {"Hf55": "O70 2.02, O81 2.05, O72 2.14, O102 2.19, O94 2.19, O97 2.20, O51 2.31, H98 2.20", "O72": "Hf74 1.99, Hf55 2.14", "H98": "O102 1.11, Hf55 2.20", "O102": "H98 1.11, Si129 1.67, Hf55 2.19"}, "bader_charges_e": {"Hf55": 2.73, "O72": -1.33, "H98": 0.64, "O102": -1.51}, "gap_eV": {"r²SCAN+rVV10": 4.33, "HSE06-D3(BJ)": 5.38}, "dipole_e_Å": 0.6, "other_bonds_since_the_reactants": "O51–Hf55 formed"}, {"state": "the path's end", "is": "a minimum", "energy_eV": 0.79, "lengths_Å": {"H98–O102": 1.02, "O72–H98": 1.59, "O102–Hf55": 2.24}, "bonded_neighbours_Å": {"Hf55": "O70 2.02, O81 2.05, O72 2.09, O94 2.20, O97 2.20, O102 2.24, O51 2.33, H98 2.30", "O72": "Hf74 1.98, Hf55 2.09", "H98": "O102 1.02, Hf55 2.30", "O102": "H98 1.02, Si129 1.68, Hf55 2.24"}, "bader_charges_e": {"Hf55": 2.73, "O72": -1.33, "H98": 0.65, "O102": -1.49}, "gap_eV": {"r²SCAN+rVV10": 4.34, "HSE06-D3(BJ)": 5.29}, "dipole_e_Å": 0.71, "other_bonds_since_the_reactants": "O51–Hf55 formed"}, {"state": "the surface after the step", "is": "a minimum", "bonded_neighbours_Å": {"Hf55": "O72 2.00, O70 2.01, O81 2.07, O97 2.17, O51 2.18, O94 2.20", "O72": "Hf74 1.98, Hf55 2.00"}, "bader_charges_e": {"Hf55": 2.68, "O72": -1.3}, "gap_eV": {"r²SCAN+rVV10": 4.28, "HSE06-D3(BJ)": 5.36}, "band_edges_from_the_vacuum_eV": {"r²SCAN+rVV10": {"highest_filled": -5.69, "lowest_empty": -1.4}, "HSE06-D3(BJ)": {"highest_filled": -6.37, "lowest_empty": -1.01}}, "dipole_e_Å": 0.47, "other_bonds_since_the_reactants": "O51–Hf55 formed"}, {"state": "the leaving gas", "is": "a molecule of SiC₃H₁₀O", "lengths_Å": {"H98–O102": 0.96}, "bonded_neighbours_Å": {"H98": "O102 0.96", "O102": "H98 0.96, Si129 1.66"}, "bader_charges_e": {"H98": 0.58, "O102": -1.43}, "homo_lumo_gap_eV": {"r²SCAN+rVV10": 6.59, "HSE06-D3(BJ)": 6.97}}], "vibrations_at_its_top": {"method": "r²SCAN+rVV10, harmonic, with imaginary wavenumbers written as negative", "moving_atoms": "C3H10O2Si", "zero_point_energy_less_the_reactants_eV": -0.09, "wavenumbers_per_cm": [3116, 3111, 3097, 3095, 3088, 3084, 3019, 3014, 3001, 1894, 1472, 1461, 1452, 1448, 1445, 1436, 1272, 1259, 1251, 1066, 998, 905, 859, 855, 766, 757, 737, 694, 685, 664, 620, 492, 399, 367, 288, 244, 230, 221, 203, 189, 171, 163, 146, 113, 81, 62, 44, -328]}, "positions_Å": {"the saddle": "Hf55 4.18 4.57 16.68; O72 5.05 2.80 17.52; Hf74 4.93 1.41 16.09; H98 5.24 3.77 18.44; O102 5.04 4.83 18.67; Si129 5.82 5.68 19.88; C130 5.59 4.77 21.49; H131 6.16 5.25 22.28; H132 5.94 3.73 21.41; H133 4.54 4.73 21.80; C134 7.64 5.76 19.51; H135 7.83 6.33 18.59; H136 8.19 6.24 20.32; H137 8.06 4.76 19.38; C138 5.03 7.36 19.92; H139 5.50 8.01 20.66; H140 3.97 7.29 20.19; H141 5.13 7.83 18.94", "the surface after the step": "O51 3.91 2.86 15.09; Hf55 4.23 4.47 16.53; O70 5.93 5.29 15.83; O72 5.05 2.88 17.44; Hf74 4.96 1.40 16.13; O81 3.19 5.14 14.87; O94 3.33 6.38 17.11; O97 2.36 3.54 17.15"}}], "rates": {"about": "Rates are by transition-state theory, from each named method's energies on r²SCAN+rVV10's structures, with a value for each temperature. The spread is the range of the methods' logarithms. rev-vdW-DF2 and optB88-vdW are close kin, so their agreement shows little. Gases are ideal, with their translation, rigid rotation, symmetry number and spin. Calculated vibrations are r²SCAN+rVV10's harmonic ones, of the whole molecule and of the surface's light atoms that it engages. A small imaginary one counts as real, and any under 50 cm⁻¹ is raised to that. Every site is taken to cover 0.2 nm², to match the calculated one, to ignore its neighbours and to trap each molecule that strikes it while it's empty. Desorption follows from that by detailed balance. “At once” marks a constant over kT/h, about 10¹³ s⁻¹, where this theory fails and no spread is given. A reaction's rate is how fast an unreacted site is converted for good, if that were its only reaction. A layer's group that leaves as a molecule counts as lost only once it's in the gas. Tunnelling, other conformers and a weakly bound molecule's free gliding are left out, so the spread isn't the whole error. These are single steps on an ideal face, and not rates of growth.", "celsius": [150, 250, 350, 450], "reactions": [{"equation": "C₃H₉OSi* + H* → C₃H₁₀OSi", "vibrations": "calculated", "over_its_transition_state": {"log10_prefactor_per_second_at_250_C": 12.4, "arrhenius_activation_energy_eV_at_250_C": {"r²SCAN+rVV10": 0.71, "rev-vdW-DF2": 0.64, "optB88-vdW": 0.65, "HSE06-D3(BJ)": 0.7, "ωB97M-V": 0.78}, "log10_rate_constant_per_second": {"r²SCAN+rVV10": [4.0, 5.6, 6.7, 7.5], "rev-vdW-DF2": [4.8, 6.3, 7.3, 8.0], "optB88-vdW": [4.7, 6.2, 7.2, 7.9], "HSE06-D3(BJ)": [4.1, 5.7, 6.7, 7.5], "ωB97M-V": [3.1, 4.9, 6.1, 7.0], "spread": [1.7, 1.4, 1.2, 1.0]}}, "log10_reverse_rate_constant_per_second": {"r²SCAN+rVV10": ["at once", "at once", "at once", 13.2], "rev-vdW-DF2": ["at once", "at once", "at once", 13.2], "optB88-vdW": ["at once", "at once", "at once", 13.1], "HSE06-D3(BJ)": ["at once", "at once", "at once", 13.1], "ωB97M-V": [12.9, 12.9, 12.9, 12.9], "spread": [null, null, null, 0.3]}, "desorption_of_its_by_product": {"log10_prefactor_per_second_at_250_C": 18.4, "arrhenius_activation_energy_eV_at_250_C": {"r²SCAN+rVV10": 1.41, "rev-vdW-DF2": 1.22, "optB88-vdW": 1.45, "HSE06-D3(BJ)": 1.45, "ωB97M-V": 1.45}, "log10_rate_constant_per_second": {"r²SCAN+rVV10": [1.6, 4.8, 7.0, 8.6], "rev-vdW-DF2": [3.9, 6.7, 8.6, 9.9], "optB88-vdW": [1.2, 4.5, 6.7, 8.3], "HSE06-D3(BJ)": [1.1, 4.4, 6.7, 8.3], "ωB97M-V": [1.1, 4.4, 6.6, 8.2], "spread": [2.8, 2.3, 2.0, 1.7]}}, "log10_rate_per_site_per_second": {"r²SCAN+rVV10": [-7.8, -2.9, 0.5, 2.9], "rev-vdW-DF2": [-4.7, -0.3, 2.6, 4.7], "optB88-vdW": [-7.5, -2.6, 0.7, 3.1], "HSE06-D3(BJ)": [-8.2, -3.1, 0.2, 2.7], "ωB97M-V": [-8.8, -3.6, -0.2, 2.3], "spread": [4.1, 3.3, 2.8, 2.4]}}]}, "run_times": ["r²SCAN+rVV10 relaxation, with the learned potential PET-MAD choosing the steps, 2 runs (126 to 141 atoms): 76 to 118 s each on 16 vCPUs (AMD EPYC).", "r²SCAN+rVV10 single point, with a search for lower electronic states, 6 runs (126 to 141 atoms): 116 to 202 s each on 16 vCPUs (AMD EPYC).", "search for the step's paths with the learned potential PET-MAD and D3(BJ) (141 atoms): 1,103 s on 32 vCPUs (Intel Xeon).", "r²SCAN+rVV10 search for saddles and their ends in the DFT code, with the learned potential PET-MAD choosing the steps (141 atoms): 1,741 s on 16 vCPUs (Intel Xeon).", "r²SCAN+rVV10 relaxation of a molecule in the DFT code, with the learned potential PET-MAD choosing the steps (15 atoms): 43 s on 8 vCPUs (Intel Xeon).", "r²SCAN+rVV10 single point of a molecule in the DFT code, with a search for lower electronic states (15 atoms): 54 s on 8 vCPUs (Intel Xeon).", "rev-vdW-DF2 single point of a molecule in the DFT code, with a search for lower electronic states (15 atoms): 25 s on 8 vCPUs (AMD EPYC).", "optB88-vdW single point of a molecule in the DFT code, with a search for lower electronic states (15 atoms): 26 s on 8 vCPUs (AMD EPYC).", "HSE06-D3(BJ) single point of a molecule in the DFT code, with a search for lower electronic states (15 atoms): 32 s on 8 vCPUs (AMD EPYC).", "ωB97M-V single point of a molecule in the DFT code, with a search for lower electronic states (15 atoms): 220 s on 8 vCPUs (Intel Xeon).", "rev-vdW-DF2 single point, with a search for lower electronic states (141 atoms): 61 s on 16 vCPUs (AMD EPYC).", "optB88-vdW single point, with a search for lower electronic states (141 atoms): 58 s on 16 vCPUs (AMD EPYC).", "HSE06-D3(BJ) single point, with a search for lower electronic states (141 atoms): 20 s on one H200.", "ωB97M-V single point, with a search for lower electronic states (141 atoms): 43 s on one H200.", "rev-vdW-DF2 single points on 3 structures in the DFT code, with a search for lower electronic states (141 atoms): 229 s on 16 vCPUs (AMD EPYC).", "optB88-vdW single points on 3 structures in the DFT code, with a search for lower electronic states (141 atoms): 237 s on 16 vCPUs (AMD EPYC).", "HSE06-D3(BJ) single points on 3 structures in the DFT code, with a search for lower electronic states (141 atoms): 54 s on one H200.", "ωB97M-V single points on 3 structures in the DFT code, with a search for lower electronic states (141 atoms): 144 s on one H200.", "r²SCAN+rVV10 force constants by finite differences in the DFT code, 7 runs (126 to 141 atoms): 93 to 2,352 s each on 16 vCPUs (AMD EPYC, Intel Xeon).", "r²SCAN+rVV10 force constants by finite differences in the DFT code (15 atoms): 468 s on 8 vCPUs (AMD EPYC)."]}